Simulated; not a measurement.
{"formula": "La4GaAsSe2", "space_group": "P2/m", "property": "electric field gradients and quadrupole couplings", "method": {"name": "r²SCAN+rVV10", "program": "dft", "known_error": "In our tests on 74 crystals, 83 quadrupole couplings of various elements lay typically 10% from the measured ones, and within 25% four times in five, though small ones can be far off."}, "notes": ["The gradients are for atoms at rest. Vzz is the tensor's principal value of largest size. A coupling is the size of eQVzz/h, for the isotope's tabulated quadrupole moment Q (Stone, IAEA, INDC(NDS)-0833, 2021). A site's number counts its element's sites in the structure's order."], "caution": "Some of these results are doubtful; see the notes after them.", "values": {"sites": {"La1": {"Vzz_1e21_V_per_m2": 1.18, "asymmetry": 0.96, "isotope": "139La", "quadrupole_coupling_size_MHz": 5.86, "highest_NQR_line_MHz": 1.13}, "La2": {"Vzz_1e21_V_per_m2": -1.28, "asymmetry": 0.22, "isotope": "139La", "quadrupole_coupling_size_MHz": 6.36, "highest_NQR_line_MHz": 1.36}, "Ga": {"Vzz_1e21_V_per_m2": 6.67, "asymmetry": 0.04, "isotope": "69Ga", "quadrupole_coupling_size_MHz": 27.6, "highest_NQR_line_MHz": 13.8}, "As": {"Vzz_1e21_V_per_m2": 1.79, "asymmetry": 0.02, "Vzz_axis": "at 56° to its shortest bond (to La)", "isotope": "75As", "quadrupole_coupling_size_MHz": 13.4, "highest_NQR_line_MHz": 6.72}, "Se1": {"Vzz_1e21_V_per_m2": -2.34, "asymmetry": 0.69}, "Se2": {"Vzz_1e21_V_per_m2": -2.84, "asymmetry": 0.42}}}, "structure": {"cell": {"a": 7.596, "b": 4.293, "c": 7.608, "beta": 108.85}, "sites": [["La", "2m", 0.2413, 0, 0.7468], ["La", "2n", 0.2469, 0.5, 0.2509], ["Ga", "1a", 0, 0, 0], ["As", "1f", 0, 0.5, 0.5], ["Se", "1e", 0.5, 0.5, 0], ["Se", "1g", 0.5, 0, 0.5]], "relaxed_in": "r²SCAN+rVV10", "starting_structure": "a calculated one from the Alexandria database"}, "ground_state": {"method": "r²SCAN+rVV10", "program": "dft", "energy_above_hull_meV_per_atom": 59, "magnetic_order": "none"}, "notes_on_the_results": {"notes": ["By Löwdin's projections, As's p orbital along the axis of Vzz holds 1.32 electrons, and the two across it 1.31 each on average. These counts move charge from anions to cations, so they compare only between sites with like neighbours, and to about 0.03 electron. In our tests an imbalance of under 0.2 electron followed the gradient poorly.", "At La1, La2, Ga, Se1 and Se2, a coarser mesh of k-points may change the gradient by up to a quarter, or by 0.04 × 10²¹ V/m² where it is small.", "Where the asymmetry is near 1, Vzz's sign and axis say little."]}, "run_times": {"this_property": ["r²SCAN+rVV10 single point with electric field gradients, 2 runs (8 atoms): 22 s (864 k-points) and 43 s (1,760 k-points) on 16 vCPUs (AMD EPYC).", "r²SCAN+rVV10 single point (8 atoms, 384 k-points): 19 s on 16 vCPUs (AMD EPYC).", "Together these used 22 vCPU-minutes."]}}